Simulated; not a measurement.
{"formula": "Sr2CuPoO6", "space_group": "I4/m", "property": "effective masses", "method": {"name": "r²SCAN without spin–orbit coupling or phonons, as the bare bands' conductivity masses, averaged over each edge's carriers at 300 K", "program": "The DFT code and BoltzTraP2 26.3.1", "known_error": "Our tests don't cover masses that fail their checks, or that are from a gap under 0.1 eV."}, "notes": ["Carrier masses, by BoltzTraP2 on the DFT code's bands in r²SCAN without spin–orbit coupling, whose gap is 0.08 eV. They are averaged over the carriers in all of a band edge's valleys at 300 K, with one relaxation time. Below, k is in the reciprocal axes of the conventional cell. The figures in these notes are only a guide, and aren't given as values.", "The remaining notes are on the crystal's structure and ground state.", "Nearly all the compounds of Po from which the hull is built are copies of like elements' compounds, so a missing competing phase is likelier than usual.", "Without spin–orbit coupling, the gap in r²SCAN of a compound of Pb, Bi or Po can be far wider than the real one, as it is in PbTe and Bi₂Te₃.", "r²SCAN can choose the wrong magnetic order, or give one to a crystal that really has none."], "caution": "Some of these results are doubtful; see the notes after them.", "structure": {"cell": {"a": 5.56, "c": 8.564}, "sites": [["Sr", "4d", 0, 0.5, 0.25], ["Cu", "2a", 0, 0, 0], ["Po", "2b", 0, 0, 0.5], ["O", "4e", 0, 0, 0.2614], ["O", "8h", 0.1861, 0.3, 0]], "relaxed_in": "r²SCAN", "starting_structure": "a guess, made by putting other elements into another crystal's structure, with its cell estimated from like compounds, by learned potentials and a fit to DFT's volumes"}, "values": {"electron_mass_mₑ": null, "hole_mass_mₑ": null}, "ground_state": {"method": "r²SCAN", "program": "dft", "energy_above_hull_meV_per_atom": 36, "magnetic_order": "ferromagnetic"}, "notes_on_the_results": {"notes": ["Electrons, whose edge lies at the zone-boundary point k = (0.5, 0.5, 0.5): 1.85 mₑ in the ab plane and 0.17 along c, with a harmonic mean of 0.44. Their density-of-states mass, that of one band with both spins which would hold as many carriers as all their valleys do, is 0.85 mₑ. At the edge's own wavevector, the next band of its spin lies 2.94 eV higher. Among the states within 0.1 eV of the edge, that vertical distance falls to about 2.45 eV. The other spin's edge lies about 0.13 eV higher.", "Holes, whose edge lies at a point near k = (0.02, 0, 0.21): 2.11 mₑ in the ab plane and 0.44 along c, with a harmonic mean of 0.93. Their density-of-states mass, that of one band with both spins which would hold as many carriers as all their valleys do, is 1.93 mₑ. At the edge's own wavevector, the next band of its spin lies 1.05 eV lower. Among the states within 0.1 eV of the edge, that vertical distance falls to about 0.48 eV. The other spin's edge lies about 0.07 eV lower.", "With a gap under 0.1 eV the masses are unsure, since a slight error in the levels could close it, or change a light mass greatly.", "The remaining notes are on the crystal's structure and ground state.", "The gap depends on the magnetic order: on the k-points of the final runs in r²SCAN, an order with opposed spins at +4.2 meV per Cu has a gap of about 0.4 eV, where the given order has none.", "The Cu ions lie on a symmetry axis and, by a rough count from the net moment, may have their d level partly filled, and no run started from a Jahn–Teller distortion that alternates from ion to ion. So r²SCAN could have missed a gap that needs such a distortion, or an order of the orbitals or charges."]}, "run_times": {"this_property": ["r²SCAN single point with band energies, 7 runs (10 atoms, 1,024 k-points, spin-polarised): from 30 s (bands at 67 k-points) to 1.8 min (bands at 320 k-points) on 16 vCPUs, summing to 8.4 min.", "BoltzTraP2, band interpolation and Boltzmann transport (10 atoms, 4 bands, 724 irreducible k-points): 41 s on 4 vCPUs (AMD EPYC).", "Together these used 2.3 vCPU-hours."]}}